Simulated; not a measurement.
{"formula": "WMoTe3Se", "space_group": "P3m1", "property": "large polarons", "method": {"name": "r²SCAN+rVV10, by Fröhlich's model and Feynman's solution of it, from the band masses, the Born charges and the vibrations at Γ, with the response to a field in r²SCAN", "program": "dft", "known_error": "In our tests on six simple semiconductors and halides, the electrons' coupling lay within 20% of the value that follows from measurements in five (listed by Devreese, arXiv:cond-mat/0004497) and was half of it in CuCl (whose measured phonon we took from memory), and holes, edges of d or f bands and compounds of Pb, Bi or Po weren't tested."}, "notes": ["Spin–orbit coupling is left out. Where an edge is made of the levels of W or Te or Se, other than s levels, it can change that carrier's mass severalfold, and the other values change with the mass.", "Masses are in electron masses, at the polar phonons' energy from each band edge, and α is the Fröhlich coupling. The model leaves out short-range forces, which can trap a carrier whatever its α.", "The remaining notes are on the crystal's structure and ground state.", "The ground state's two gaps alone don't show whether spin–orbit coupling has inverted the bands.", "With spin–orbit coupling a gap in r²SCAN+rVV10 is usually too narrow, unless the bands are inverted, so it needn't be nearer the real one than the gap without."], "caution": "Some of these results are doubtful; see the notes after them.", "structure": {"cell": {"a": 3.474, "c": 27.92}, "sites": [["W", "1a", 0, 0, 0], ["W", "1b", "1/3", "2/3", 0.2434], ["Mo", "1a", 0, 0, 0.5001], ["Mo", "1b", "1/3", "2/3", 0.7566], ["Te", "1a", 0, 0, 0.1781], ["Te", "1a", 0, 0, 0.3088], ["Te", "1a", 0, 0, 0.6914], ["Te", "1a", 0, 0, 0.8217], ["Te", "1b", "1/3", "2/3", 0.4349], ["Te", "1b", "1/3", "2/3", 0.5653], ["Se", "1b", "1/3", "2/3", 0.0576], ["Se", "1b", "1/3", "2/3", 0.9424]], "relaxed_in": "r²SCAN+rVV10", "starting_structure": "a calculated one from the Alexandria database"}, "values": {"electron_frohlich_coupling": null, "electron_polaron_binding_meV": null, "electron_polaron_mass_m_e": null, "hole_frohlich_coupling": 0.067, "hole_polaron_binding_meV": 2.0, "hole_polaron_mass_m_e": 0.75, "mean_longitudinal_polar_phonon_meV": 30}, "ground_state": {"method": "r²SCAN+rVV10", "program": "dft", "energy_above_hull_meV_per_atom": 34, "magnetic_order": "none"}, "notes_on_the_results": {"notes": ["ε∞ is 14.49 and ε₀ is 15.3, and 1/ε∞ − 1/ε₀, as a mean over directions, is 0.00342. The longitudinal polar modes that screen most lie between 25 and 31 meV.", "Electrons, at K: by our interpolation, one of their bands is flat, or curves the other way, in some direction, so no mass is given, and the model isn't applied.", "Holes, at K: the conductivity mass is 0.74, and α uses ⟨√m⟩² = 0.91. Summed over the polar modes, α is 0.07, and with a mean phonon of 30 meV the length √(ħ/2mω) is 11.8 Å. The polaron is bound by 2.0 meV, and its mass is 0.75. With the band's anisotropy, the coupling adds to the polaron's mass, to first order, as α = 0.09 would in a round band. By direction and band, the masses run from about 0.48 to 11 or more, so one mass stands for them only roughly. Another valley at Γ, 0.08 eV further from the gap, is left out.", "Each band within 0.12 eV of an edge is calculated out to 0.4 Å⁻¹ from it, and interpolated smoothly between the calculated directions. The conductivity mass is from the carriers' mean squared speed in those bands, by Boltzmann's weights. Their kT is set to two fifths of the phonons' energy, so that a parabolic band's current would be carried at that energy.", "For the coupling and the range of masses, a band is taken as a parabola in each direction, which understates α and the polaron's mass where it flattens further out. Where it doesn't reach the phonons' energy, the parabola is fitted where it comes nearest to that, and is rough. In the coupling, a split-off band counts by its Boltzmann factor at 300 K, or is left out if it's over 0.04 eV away and flat in some direction. A polaron's mass is the conductivity mass times the factor that Feynman's whole solution gives for the ellipsoid that best fits its band.", "The lowest vibration at Γ, at 15 cm⁻¹, is too near zero to tell whether the crystal would distort.", "With so narrow a calculated gap, ε∞ and a light band's mass can be far off, and the polarons' values with them.", "Spin–orbit coupling more than halves the gap in r²SCAN+rVV10, so these values, which leave it out, may be far off.", "The remaining notes are on the crystal's structure and ground state.", "In r²SCAN+rVV10, a gap as narrow as this crystal's is often half the real one, or less."]}, "run_times": {"this_property": ["r²SCAN+rVV10 finite-difference Γ-point phonons with their ground state (12 atoms, 144 k-points): 3.3 min on 16 vCPUs (AMD EPYC).", "r²SCAN DFPT permittivity and Born charges with their ground state (12 atoms, 144 k-points, further k-points of its own for the field's response): 94 s on 16 vCPUs (Intel Xeon).", "r²SCAN+rVV10 single point with band energies (12 atoms, 144 k-points, bands at 70 k-points): 12 s on 16 vCPUs (AMD EPYC).", "r²SCAN+rVV10 single point with band energies, 3 runs (12 atoms, 144 k-points, bands at 4 k-points): 17 to 19 s each on 4 vCPUs (AMD EPYC), summing to 53 s.", "r²SCAN+rVV10 single point with band energies (12 atoms, 144 k-points, bands at 169 k-points): 2.3 min on 4 vCPUs (Intel Xeon).", "Together these used 94 vCPU-minutes."]}}